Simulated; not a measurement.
{"formula": "La2Pd2Se", "space_group": "R-3m", "property": "electric field gradients and quadrupole couplings", "method": {"name": "r²SCAN+rVV10", "program": "dft", "known_error": "In our tests on 74 crystals, 83 quadrupole couplings of various elements lay typically 10% from the measured ones, and within 25% four times in five, though small ones can be far off."}, "notes": ["The gradients are for atoms at rest. Vzz is the tensor's principal value of largest size. A coupling is the size of eQVzz/h, for the isotope's tabulated quadrupole moment Q (Stone, IAEA, INDC(NDS)-0833, 2021)."], "caution": "Some of these results are doubtful; see the notes after them.", "values": {"sites": {"La": {"Vzz_1e21_V_per_m2": -1.17, "asymmetry": 0.0, "Vzz_axis": "along c", "isotope": "139La", "quadrupole_coupling_size_MHz": 5.85, "highest_NQR_line_MHz": 1.25}, "Pd": {"Vzz_1e21_V_per_m2": null}, "Se": {"Vzz_1e21_V_per_m2": -1.91, "asymmetry": 0.0}}}, "structure": {"cell": {"a": 4.331, "c": 23.76}, "sites": [["La", "6c", 0, 0, 0.4157], ["Pd", "6c", 0, 0, 0.1854], ["Se", "3a", 0, 0, 0]], "relaxed_in": "r²SCAN+rVV10", "starting_structure": "a calculated one from the Alexandria database"}, "ground_state": {"method": "r²SCAN+rVV10", "program": "dft", "energy_above_hull_meV_per_atom": 77, "magnetic_order": "none"}, "notes_on_the_results": {"notes": ["In 10²¹ V/m², Vzz comes out as +5.62 (asymmetry 0.00) at Pd. That isn't given as a value, since it's what is left of large parts that cancel, on which our codes have disagreed.", "At Se, a coarser mesh of k-points may change the gradient by up to a quarter, or by 0.04 × 10²¹ V/m² where it is small."]}, "run_times": {"this_property": ["r²SCAN+rVV10 single point with electric field gradients, 2 runs (5 atoms): 9 s (1,728 k-points) and 14 s (3,200 k-points) on 16 vCPUs (AMD EPYC)."]}}